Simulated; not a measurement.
{"formula": "Ba3InS4Cl", "space_group": "I4/mcm", "property": "lattice thermal conductivity", "of": {"temperature_K": 300}, "method": {"name": "the phonons' Boltzmann equation with three-phonon, four-phonon and isotope scattering, and wave-like tunnelling between branches, on forces from r²SCAN+rVV10", "program": "The DFT code, phono3py 4.13 and FourPhonon 1.3, with our own scripts for the force constants", "known_error": "In our test of r²SCAN near 300 K on 7 crystals with such strongly damped phonons, it was typically a factor of 1.4 from the measured value, and mostly too low."}, "notes": ["The conductivity is a mean over directions, for the perfect lattice as it is at 0 K, whether or not that survives to this temperature.", "The force constants were fitted to the forces in 66 randomly displaced supercells, with Born charges found by perturbation theory with r²SCAN.", "The strongest bonds set the cubic forces' share, which says little of a loosely held atom.", "The carriers' medians are weighted by the heat that each mode carries, and that of the free path needn't be the product of the other two. These medians follow whichever modes still carry the heat, so more scattering can raise them.", "Branches are counted from the lowest at each wavevector.", "The phonons' mesh has 490 wavevectors, and a listed mode's share of the heat is that of all its equivalent wavevectors together. The modes nearest Γ also stand for the longer waves that the mesh misses, so their shares, and those of the lowest frequencies, depend on the mesh. The four-phonon rates are sampled at random, so the lifetime and share of a mode that is scattered mostly that way can be far off.", "Tunnelling between branches is in the conductivity, and is left out of the shares of the heat and of the medians.", "An element's sites are numbered in the order in which the structure lists them.", "Wavevectors q are in the reciprocal axes of the conventional cell.", "The remaining notes are on the crystal's structure and ground state.", "The gap in r²SCAN+rVV10 is typically 20 to 30% too narrow, by our tests."], "caution": "Some of these results are doubtful; see the notes after them.", "values": {"conductivity_W_per_m_K": 0.71, "isotopically_pure_conductivity_W_per_m_K": 0.71, "conductivity_in_100_nm_grains_W_per_m_K": 0.61, "frequency_below_which_heat_is_carried_in_100_nm_grains_cm-1": {"50%": 42, "90%": 150}, "percent_of_heat_by_the_lowest_three_branches_in_100_nm_grains": 52, "lattice_thermal_diffusivity_mm2_per_s": 0.5, "isochoric_heat_capacity_MJ_per_m3_K": 1.41, "heat_carriers": {"median_free_path_nm": 10, "median_speed_km_per_s": 2.0, "median_lifetime_ps": 3.8, "percent_of_heat_capacity_that_carries_half_the_heat": 0.57}, "frequency_below_which_heat_is_carried_cm-1": {"50%": 31, "90%": 142}, "percent_of_heat_by_frequency_cm-1": {"0 to 20": 25, "20 to 40": 32, "40 to 60": 8, "60 to 80": 7, "80 to 100": 6, "100 to 120": 6, "120 to 140": 6, "140 to 160": 4, "160 to 180": 1, "180 to 200": 1, "over 200": 5}, "percent_of_heat_by_branch": {"1": 24, "2": 16, "3": 21, "4": 1, "5": 1, "6": 1, "7 to 54": 36}, "modes_that_carry_the_most_heat": [{"branch": 3, "at": "q = (0, 0, 1/5)", "equivalent_wavevectors": 2, "frequency_cm-1": 19, "speed_km_per_s": 4.1, "lifetime_ps": 33, "percent_of_heat": 5.7}, {"branch": 3, "at": "q = (1/7, 0, 0)", "equivalent_wavevectors": 4, "frequency_cm-1": 22, "speed_km_per_s": 3.7, "lifetime_ps": 14, "percent_of_heat": 5.5}, {"branch": 1, "at": "q = (1/7, 0, 0)", "equivalent_wavevectors": 4, "frequency_cm-1": 14, "speed_km_per_s": 2.4, "lifetime_ps": 33, "percent_of_heat": 5.2}, {"branch": 1, "at": "q = (1/7, 0, 1/5)", "equivalent_wavevectors": 8, "frequency_cm-1": 16, "speed_km_per_s": 2.1, "lifetime_ps": 21, "percent_of_heat": 4.1}, {"branch": 2, "at": "q = (1/7, 0, 1/5)", "equivalent_wavevectors": 8, "frequency_cm-1": 18, "speed_km_per_s": 2.4, "lifetime_ps": 14, "percent_of_heat": 3.5}, {"branch": 3, "at": "q = (1/7, 1/7, 0)", "equivalent_wavevectors": 4, "frequency_cm-1": 32, "speed_km_per_s": 3.7, "lifetime_ps": 11, "percent_of_heat": 3.5}, {"branch": 2, "at": "q = (1/7, 0, 0)", "equivalent_wavevectors": 4, "frequency_cm-1": 14, "speed_km_per_s": 2.4, "lifetime_ps": 16, "percent_of_heat": 2.7}, {"branch": 2, "at": "q = (1/7, 1/7, 1/5)", "equivalent_wavevectors": 8, "frequency_cm-1": 21, "speed_km_per_s": 2.1, "lifetime_ps": 13, "percent_of_heat": 2.5}], "heat_capacity_weighted_anharmonic_linewidth_percent_of_frequency": 7.9, "that_linewidth_without_four_phonon_scattering_percent": 4.3, "cubic_forces_at_classical_thermal_displacements_percent_of_harmonic": 20, "four_phonon_percent_of_heat_carrying_phonons_scattering": 23, "tunnelling_percent_of_conductivity": 32}, "structure": {"cell": {"a": 8.335, "c": 14.435}, "sites": [["Ba", "4a", 0, 0, 0.25], ["Ba", "8h", 0.1533, 0.6533, 0], ["In", "4b", 0, 0.5, 0.25], ["S", "16l", 0.1597, 0.6597, 0.3574], ["Cl", "4c", 0, 0, 0]], "relaxed_in": "r²SCAN+rVV10", "starting_structure": "a measured one from the Crystallography Open Database"}, "ground_state": {"method": "r²SCAN+rVV10", "program": "dft", "energy_above_hull_meV_per_atom": 0, "magnetic_order": "none"}, "notes_on_the_results": {"notes": ["The conductivity is the same in every direction, to within 0.1%.", "The conductivity would be 33% higher without four-phonon scattering, and unchanged in the relaxation-time approximation.", "Our own correction for the longest sound waves, which phono3py's mesh samples poorly, gives 10% of the conductivity.", "The grains' walls are taken to scatter every phonon. The conductivity in grains includes 0.22 W/(m K) of tunnelling, which was calculated again with the walls' scattering added to the modes' widths.", "Tunnelling isn't calculated again for the mean values without four-phonon scattering and with one isotope of each element, but is held at 0.22 W/(m K).", "By the fitted force constants, the lowest optical mode at Γ is 44 cm⁻¹, moving the atoms mostly along c, with 67% of its kinetic energy on Ba (65% on Ba1) and 25% on Cl; and the lowest mode of the waves that double the cell, at the zone-boundary point q = (0, 0, 1), is 17 cm⁻¹, with 54% of its kinetic energy on Cl, 25% on S and 21% on Ba (21% on Ba1). Under 40 cm⁻¹ the fit can be off by tens of cm⁻¹, and can hide a weak instability. A mode can be low because its atoms are heavy, so these shares needn't show which atom is held most loosely.", "At 300 K its phonons are strongly damped. Heat then also shifts their frequencies, which is left out, and can change the value by a third or more.", "A separate calculation of its harmonic spectrum, by frozen waves, found no imaginary mode at its own wavevectors."]}, "run_times": {"this_property": ["Drawing of randomly displaced supercells: 2 s on 4 vCPUs (AMD EPYC).", "r²SCAN+rVV10 single point, 68 runs: from 7 s (54 atoms, 2 k-points) to 24 s (90 atoms, 4 k-points) on 16 vCPUs (AMD EPYC), summing to 15 min.", "r²SCAN+rVV10 single point, 2 runs (72 atoms, 1 k-point): 18 to 21 s each on 4 vCPUs (AMD EPYC).", "r²SCAN DFPT permittivity and Born charges with their ground state (18 atoms, 16 k-points, further k-points of its own for the field's response): 18 s on 16 vCPUs (Intel Xeon).", "phono3py and FourPhonon, phonon Boltzmann transport with three-phonon scattering and randomly sampled four-phonon processes, after a fit of force constants to given forces (18 atoms, 490 three-phonon q-points): 4.1 min on 16 vCPUs (AMD EPYC).", "Together these used 5.3 vCPU-hours."]}}